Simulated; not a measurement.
{"formula": "GeVSe3", "space_group": "P-1", "property": "magnetocrystalline anisotropy and orbital moments", "method": {"name": "r²SCAN with spin–orbit coupling, in the projected form, by second variation", "program": "dft", "known_error": "Our tests hardly cover such a crystal, and so don't give its error. r²SCAN has no unique form for spins that can tilt. On 60 random magnets with small cells, in the DFT code but with older PAW data and coarser k-meshes, the spin–orbit part in its multicollinear form, which we trust less, differed from the projected form's by a median of 21%, and had the other sign for 6. In the projected form, second variation came within 10% of self-consistent runs for 56 of the 58 of those that had both."}, "notes": ["These values belong to the calculated collinear order, which may well not be the real one, and another order would have others.", "The anisotropy is for 0 K, and includes the dipolar energy. We haven't tested the orbital moments against measurements.", "An element's sites are numbered as they come in the structure.", "The remaining notes are on the crystal's structure and ground state.", "The crystal's structure is within 0.1 Å of space group R-3.", "Without a U, the gap in r²SCAN+rVV10 of a compound with moments on an open d shell can be several times too narrow.", "r²SCAN+rVV10 can choose the wrong magnetic order, or give one to a crystal that really has none."], "caution": "Some of these results are doubtful; see the notes after them.", "values": {"anisotropy_constant_MJ_per_m3": 0.068, "anisotropy_energy_meV_per_magnetic_atom": 0.048, "easy_axis": "[1 −0.97 −0.05]", "hard_axis": "[−0.31 −0.40 1]", "direction_is_clear_of_the_known_error": false, "orbital_moments_μB": {"spins along [1 −0.97 −0.05]": {"V": -0.025, "Se2": 0.003, "Se1": 0.002}, "spins along [1 0.99 0.06]": {"V": -0.028, "Se2": 0.003, "Se1": 0.003}}}, "structure": {"cell": {"a": 6.375, "b": 6.377, "c": 7.408, "alpha": 64.6, "beta": 64.39, "gamma": 60.05}, "sites": [["Ge", "2i", 0.061, 0.0609, 0.3174], ["V", "2i", 0.3339, 0.3341, 0.4981], ["Se", "2i", 0.0829, 0.4494, 0.2478], ["Se", "2i", 0.2799, 0.9172, 0.7521], ["Se", "2i", 0.4491, 0.721, 0.2472]], "relaxed_in": "r²SCAN+rVV10", "starting_structure": "a calculated one from the Alexandria database"}, "ground_state": {"method": "r²SCAN+rVV10", "program": "dft", "energy_above_hull_meV_per_atom": 23, "magnetic_order": "antiferromagnetic"}, "notes_on_the_results": {"notes": ["In the calculated order, spins are opposed in 1/3 of the V–V pairs at 3.68 Å. The real crystal's pattern can be another.", "These values may be far off, even in sign, since it is an insulator whose V has 2 of one spin's d orbitals, and none of the other's, over 80% full.", "Spin–orbit coupling is added to the collinear state by second variation. In r²SCAN the spin moments within atomic spheres are V ±1.81, Se2 ±0.04, Se1 ±0.04 μB. Without spin–orbit coupling, and on a rough k-mesh, the gap is about 0.7 eV.", "The easiest direction comes out as [1 −0.97 −0.05]. Spins along [1 0.99 0.06] cost 0.048 meV per magnetic atom more, and along [−0.31 −0.40 1], the hardest, 0.085. The barrier between the first two is K = 0.068 MJ/m³. K is less than semilocal functionals usually miss by in an insulator, so which direction is easier isn't settled.", "In meV per magnetic atom, the energy along [1 0.99 0.06] less that along [1 −0.97 −0.05] is made of +0.0303 from spin–orbit coupling in second variation and +0.0176 from the dipolar fields between the atoms (without a sample's shape). Half the change in each element's spin–orbit energy is Ge +0.0060, V −0.0111, Se +0.0354. That splits what two elements cause together equally between them, and would add up to the first part if second order were exact.", "Orbital moments are means over a site's atoms, projected on orthogonalised (Löwdin) atomic orbitals, in second variation, and positive where parallel to the atom's spin.", "The dipolar part is summed over the spin density of the run without spin–orbit coupling. It leaves out each atom's field on itself, taking an atom to be all the points that lie nearest to it. With touching spheres as the atoms, it would be +0.0171 meV per magnetic atom, in place of +0.0176.", "In its projected form, r²SCAN sees the spin density only along the direction that is being tested, so a tilt of the spins away from that direction has no exchange field.", "The finest k-mesh has 384 points, with a smearing of 0.05 eV. The directions are compared by their free energies at that smearing. The PAW data and the cutoff, of 495 eV, are the defaults of the DFT code."]}, "run_times": {"this_property": ["r²SCAN single point (20 atoms, 48 k-points, spin-polarised): 52 s on 8 vCPUs (Intel Xeon).", "NumPy and SciPy, dipolar sum over the spin density: 12 s on 8 vCPUs (Intel Xeon).", "r²SCAN single point with force-theorem magnetic anisotropy, continued from the converged state, 2 runs (20 atoms, 48 k-points, spin-polarised): 3.2 min and 14 min (384-point k-mesh for the non-self-consistent bands) on 8 vCPUs (Intel Xeon).", "Together these used 2.5 vCPU-hours."]}}